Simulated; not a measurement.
{"formula": "CsBa2US5", "space_group": "Immm", "property": "refractive index and optical absorption", "method": {"name": "r²SCAN+rVV10 by independent particles, moved to HSE06's gap, without excitons, local fields, phonons or spin–orbit coupling", "program": "dft", "known_error": "We have no test on magnets, and in our tests on 54 other crystals with direct gaps over 1.2 eV, it missed the refractive index measured below the gap by 3% on average."}, "notes": ["In a magnet one shift for all transitions is crude, and those within an ion's own shell, which colour many such crystals, are missing. With uranium, spin–orbit coupling could lower the edge by anything from almost nothing to about 1.2 eV, and no value from this spectrum is corrected for that. If p, d or f levels of uranium form a band edge, spin–orbit coupling mixes them, which can brighten a weak or forbidden transition, though not one that parity forbids, and can shrink the spread between polarisations. r²SCAN+rVV10 misplaces the f levels of uranium, so the transitions from or to them are unreliable.", "Spin–orbit coupling, which is left out, splits a partly filled f shell, and may change the gap and this spectrum markedly.", "The onsets share the error of HSE06's gap. We have no test on such magnets, and in our tests on four magnetic dioxides of actinides HSE06 missed the measured gap by 0.3 eV on average.", "The remaining notes are on the crystal's structure and ground state.", "A partly filled 5f shell has several states in r²SCAN, and a calculation can end in one that is up to 0.1 eV per atom above the lowest, with another gap and another ranking of the magnetic orders.", "The ground state's moments on uranium are the spins alone, without the orbital moments that spin–orbit coupling brings. The real moments on uranium, and their order, may be quite different, or they may vanish.", "r²SCAN puts the filled 5f levels of uranium too high and the empty ones too low, so the real gap may be much wider than r²SCAN's.", "With spin–orbit coupling a gap in r²SCAN+rVV10 is usually too narrow, so it needn't be nearer the real one than the gap without.", "r²SCAN+rVV10 can choose the wrong magnetic order, or give one to a crystal that really has none."], "structure": {"cell": {"a": 5.156, "b": 7.7, "c": 14.677}, "sites": [["Cs", "2a", 0, 0, 0], ["Ba", "4j", 0.5, 0, 0.2865], ["U", "2c", 0.5, 0.5, 0], ["S", "2d", 0.5, 0, 0.5], ["S", "8l", 0, 0.2281, 0.3684]], "relaxed_in": "r²SCAN+rVV10", "starting_structure": "a calculated one from the Alexandria database"}, "values": {"refractive_index_at_long_wavelengths": 2.22, "electronic_permittivity": 4.92, "refractive_index_at_589_nm": 2.39, "refractive_index_at_589_nm_by_polarisation": {"along a": 2.39, "along b": 2.34, "along c": 2.45}, "birefringence_at_long_wavelengths": 0.103, "birefringence_at_589_nm": 0.113, "abbe_number": null, "onset_of_direct_absorption_at_1_per_μm_eV": 2.5, "onset_above_band_gap_eV": 0.29, "onset_of_direct_absorption_at_10_per_μm_eV": 2.99, "direct_absorption_at_589_nm_per_μm": 0, "efficiency_of_an_ideal_solar_cell_0.5_μm_thick_by_direct_absorption_percent": 10.8}, "ground_state": {"method": "r²SCAN+rVV10", "program": "dft", "energy_above_hull_meV_per_atom": 0, "magnetic_order": "antiferromagnetic"}, "notes_on_the_results": {"notes": ["Every transition is moved up by 0.96 eV, which makes the least direct gap 2.24 eV, as in HSE06. The band gap in HSE06 is 2.21 eV, and without phonons nothing is absorbed between the two.", "The transition across r²SCAN+rVV10's least direct gap is forbidden or nearly so: its Kane energy 2|p|²/m is under 0.01 eV. The first transition at that point whose mean Kane energy is 1 eV or more lies 2.78 eV higher.", "Some polarisation reaches 1 per μm at 2.46 eV, and at 2.68 eV all of them do, a spread of 0.22 eV. By axis, it is first reached at 2.67 eV along a, 2.46 eV along b and 2.68 eV along c.", "Up to 9 eV, the mean ε₂, smoothed by 0.1 eV, has peaks of 3.8 at 3.2 eV, 5.8 at 5.9 eV and 5.1 at 8.4 eV.", "The mean index rises by 0.2203 from 656 to 486 nm, for an Abbe number of 6.3, which doesn't count, since the crystal absorbs at or near those wavelengths.", "Sunlight (AM1.5G) offers 10.5 mA/cm² above the band gap of 2.21 eV, of which a film 500 nm thick on a mirror, with no reflection at its front, absorbs 6.2. With only the radiative loss of a perfect absorber with that gap, a film's efficiency would be 10.8%."]}, "run_times": {"this_property": ["HSE06 single point with band energies, 2 runs (18 atoms, 18 k-points, bands at 6 k-points, spin-polarised): 7.0 to 9.3 min each on 32 vCPUs (Intel Xeon).", "PBEsol+U single point, 2 runs (18 atoms, 5 k-points, spin-polarised): 8 to 9 s each on 4 vCPUs (AMD EPYC).", "PBEsol+U search for the lowest filling of the orbitals (18 atoms, 5 k-points, spin-polarised, light settings): 24 s on 4 vCPUs (Intel Xeon).", "r²SCAN+rVV10 single point with independent-particle optics, 2 runs (18 atoms, 96 k-points, spin-polarised): 1.7 min (1 k-point for the optics, 74 empty bands) and 78 min (145 empty bands, k·p interpolation between the k-points) on 16 vCPUs (Intel Xeon).", "Together these used 30 vCPU-hours."]}}